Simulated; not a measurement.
{"formula": "Ta4Ru5Zn", "space_group": "P4/mmm", "property": "electric field gradients and quadrupole couplings", "method": {"name": "r²SCAN", "program": "dft", "known_error": "In our tests on 74 crystals, none a known magnet or with a U, 83 quadrupole couplings lay typically 10% from the measured ones, but small ones can be far off, and in four salts with nearly degenerate d orbitals Fe's Mössbauer splittings were mostly 1.6 to 3 times too large."}, "notes": ["The gradients are for atoms at rest. Vzz is the tensor's principal value of largest size. A coupling is the size of eQVzz/h, for the isotope's tabulated quadrupole moment Q (Stone, IAEA, INDC(NDS)-0833, 2021). A site's number counts its element's sites in the structure's order.", "Spin–orbit coupling is left out, which can move the gradients at and beside Ta. In our tests it moved some heavy elements' by next to nothing, and Bi's in Bi₂Se₃ by over half.", "The gradients are those of the magnetic state, whose order, uneven filling of the orbitals or slight distortion can give a site a gradient or an asymmetry that the structure's symmetry forbids. Where it makes a site's atoms differ, the largest is given. An NQR line leaves out the hyperfine field of that order, which would split it.", "The remaining notes are on the crystal's structure and ground state.", "The magnetic orders were compared without spin–orbit coupling, which is strong on Ru, and can change which is lowest."], "caution": "Some of these results are doubtful; see the notes after them.", "structure": {"cell": {"a": 3.16, "c": 15.322}, "sites": [["Ta", "2g", 0, 0, 0.1023], ["Ta", "2g", 0, 0, 0.3114], ["Ru", "1c", 0.5, 0.5, 0], ["Ru", "2h", 0.5, 0.5, 0.204], ["Ru", "2h", 0.5, 0.5, 0.402], ["Zn", "1b", 0, 0, 0.5]], "relaxed_in": "r²SCAN", "starting_structure": "a calculated one from the Open Quantum Materials Database"}, "values": {"sites": {"Ta1": {"Vzz_1e21_V_per_m2": 1.73, "asymmetry": 0.0, "isotope": "181Ta", "quadrupole_coupling_size_MHz": 133, "highest_NQR_line_MHz": 28.4}, "Ta2": {"Vzz_1e21_V_per_m2": 6.85, "asymmetry": 0.0, "isotope": "181Ta", "quadrupole_coupling_size_MHz": 525, "highest_NQR_line_MHz": 112}, "Ru1": {"Vzz_1e21_V_per_m2": -0.07, "asymmetry": 0.0, "isotope": "101Ru", "quadrupole_coupling_size_MHz": 0.731, "highest_NQR_line_MHz": 0.219}, "Ru2": {"Vzz_1e21_V_per_m2": -2.78, "asymmetry": 0.0, "isotope": "101Ru", "quadrupole_coupling_size_MHz": 30.9, "highest_NQR_line_MHz": 9.26}, "Ru3": {"Vzz_1e21_V_per_m2": -6.11, "asymmetry": 0.0, "isotope": "101Ru", "quadrupole_coupling_size_MHz": 68.0, "highest_NQR_line_MHz": 20.4}, "Zn": {"Vzz_1e21_V_per_m2": -2.03, "asymmetry": 0.0, "Vzz_axis": "along c (towards a neighbouring Ta)", "isotope": "67Zn", "quadrupole_coupling_size_MHz": 5.99, "highest_NQR_line_MHz": 1.8}}}, "ground_state": {"method": "r²SCAN", "program": "dft", "energy_above_hull_meV_per_atom": 46, "magnetic_order": "ferromagnetic", "kind_of_order_is_decided_in_this_method": false}, "notes_on_the_results": {"notes": ["At Ta1, Ta2, Ru1, Ru2 and Ru3, a coarser mesh of k-points may change the gradient by up to a quarter, or by 0.04 × 10²¹ V/m² where it is small.", "The remaining notes are on the crystal's structure and ground state.", "The magnetic order is undecided, since the lowest states are too close to rank with confidence. DFT often gives a metal weak moments that the real one lacks, so this one's may not be real."]}, "run_times": {"this_property": ["r²SCAN single point with electric field gradients, 2 runs (10 atoms, spin-polarised): 29 s (1,176 k-points) and 68 s (2,592 k-points) on 16 vCPUs (AMD EPYC)."]}}